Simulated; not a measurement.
{"formula": "ScNi4Al", "space_group": "F-43m", "property": "plasma frequency and Fermi velocity", "method": {"name": "r²SCAN", "program": "The DFT code and BoltzTraP2 26.3.1", "known_error": "In our tests on 28 metals, its plasma frequencies missed the measured ones by 13% in the median and were mostly too high, most of all in the magnets Fe and FeSn, at 1.7 and 2.6 times the measured."}, "notes": ["BoltzTraP2 interpolated the bands from 104 irreducible k-points. The sums over the Fermi surface are at 300 K, without spin–orbit coupling. The plasma frequency is Drude's, unscreened. All electrons are taken to have one mean free path λ, which isn't calculated. Correlations that make electrons heavier are left out."], "values": {"plasma_frequency_eV": 3.67, "rms_fermi_velocity_1e5_m_per_s": 2.92, "resistivity_times_mean_free_path_1e-16_ohm_m2": 11.2}, "structure": {"cell": {"a": 6.705}, "sites": [["Sc", "4a", 0, 0, 0], ["Ni", "16e", 0.6241, 0.6241, 0.6241], ["Al", "4c", 0.25, 0.25, 0.25]], "relaxed_in": "r²SCAN", "starting_structure": "a calculated one from the Alexandria database"}, "ground_state": {"method": "r²SCAN", "program": "dft", "energy_above_hull_meV_per_atom": 32, "magnetic_order": "none"}, "notes_on_the_results": {"notes": ["On their own k-mesh, these sums have 0.76 states per eV and atom at the Fermi level."]}, "run_times": {"this_property": ["r²SCAN single point with band energies, 3 runs (6 atoms, 9×9×9 k-mesh): from 8 s (bands at 45 k-points) to 24 s (bands at 320 k-points) on 4 vCPUs (AMD EPYC), summing to 44 s.", "BoltzTraP2, band interpolation and Boltzmann transport, 2 runs (6 atoms, 5 bands): 4 s (45 irreducible k-points) and 4 s (104 irreducible k-points) on 4 vCPUs (AMD EPYC).", "Together these used 3.5 vCPU-minutes."]}}